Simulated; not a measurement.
{"formula": "Ca5Sn2As6", "space_group": "Pbam", "property": "band gap", "method": {"name": "HSE06, without phonons or spin–orbit coupling, but for the values that name the coupling", "program": "dft"}, "notes": ["HSE06's band edges were sought on its k-mesh, at points where the ground state's bands lie at or near their edges, and where its own levels pointed to a narrower gap. So a place that symmetry doesn't fix is usually taken from those bands, and is only rough.", "The change that spin–orbit coupling makes to the gap is from HSE06 made self-consistent with it.", "Coordinates of k are in the reciprocal axes of the conventional cell."], "structure": {"cell": {"a": 11.806, "b": 13.577, "c": 4.124}, "sites": [["Ca", "2a", 0, 0, 0], ["Ca", "4g", 0.1234, 0.2396, 0], ["Ca", "4g", 0.128, 0.5656, 0], ["Sn", "4h", 0.2141, 0.8927, 0.5], ["As", "4g", 0.1259, 0.7982, 0], ["As", "4h", 0.0674, 0.3877, 0.5], ["As", "4h", 0.1693, 0.0808, 0.5]], "relaxed_in": "r²SCAN+rVV10", "starting_structure": "a calculated one from the Materials Project"}, "values": {"band_gap_eV": 0.8, "gap_type": "indirect", "valence_top_at": "near k = (0, 0, 0.13)", "conduction_bottom_at": "Γ", "least_direct_gap_eV": 0.9, "least_direct_gap_at": "Γ", "band_gap_with_spin_orbit_eV": 0.79, "least_direct_gap_with_spin_orbit_eV": 0.83}, "ground_state": {"method": "r²SCAN+rVV10", "program": "dft", "energy_above_hull_meV_per_atom": 0, "band_gap_eV": 0.54, "band_gap_with_spin_orbit_eV": 0.53, "magnetic_order": "none"}, "notes_on_the_results": {"notes": ["At their nearest, the two edges' k-points lie 0.19 Å⁻¹ apart."], "on_the_method": {"known_error": "In our tests on 27 semiconductors to which it gave under 1 eV, HSE06 missed the measured gap by 0.2 eV on average."}}, "run_times": {"this_property": ["HSE06 single point with band energies (26 atoms, 24 k-points, bands at 8 k-points): 63 s on 32 vCPUs (AMD EPYC).", "HSE06 single point with band energies (26 atoms, 6 k-points, bands at 1 k-point): 31 s on 16 vCPUs (AMD EPYC).", "HSE06+SOC single point with band energies (26 atoms, 6 k-points, bands at 1 k-point): 3.6 min on 32 vCPUs (Intel Xeon).", "Together these used 2.6 vCPU-hours."]}}